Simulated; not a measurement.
{"formula": "Tm2MoSbO8", "space_group": "Cmmm", "property": "effective masses", "method": {"name": "r²SCAN+U without spin–orbit coupling or phonons, as the bare bands' conductivity masses, averaged over each edge's carriers at 300 K", "program": "Our DFT code and BoltzTraP2 26.3.1"}, "notes": ["A carrier's mass is the harmonic mean over directions.", "The distance to the next band is the least at one k-point, among the states within 0.1 eV of the edge.", "The masses are averaged over magnetic domains.", "Spin–orbit coupling on its heavy atoms can change the masses markedly.", "Real 4f levels, which are left out, can lie within the gap, and then take the place of a band edge.", "The moments are held in their order, which a real crystal may have lost at 300 K. Another order, even of nearly the same energy, can halve or double a heavy mass.", "These masses can depend strongly on the U, and with the same U two codes differed by a quarter in one of our tests. Real carriers in such a crystal may hop as small polarons, which are left out.", "The remaining notes are on the crystal's structure and ground state.", "Tm is calculated as trivalent, with its 4f electrons held in the core, so their moment and levels are left out. Its PAW file is pslibrary's, regenerated with an added f projector that was set by agreement with VASP.", "Tm's empty 4f level may really lie below the conduction band, and narrow the gap.", "VASP's runs for spin–orbit coupling didn't start from the ground state's filling of the orbitals, and with a U they may have ended in others.", "The gap in r²SCAN+U may be too narrow, but a U on Mo or W can also open a gap in a crystal that is really a metal.", "The ground state's values with spin–orbit coupling are our DFT code's without it, plus the changes that VASP finds in r²SCAN+U, since our DFT code can't add it with our PAW files that hold 4f electrons in the core.", "r²SCAN+U can choose the wrong magnetic order, or give one to a crystal that really has none.", "A U can give moments to a compound with one d electron that really has none, as it does the metal SrVO₃, and VO₂, whose ions really pair."], "caution": "Some of these results are doubtful; see the notes after them.", "values": {"electron_mass_mₑ": 4.6, "electron_masses_by_direction_mₑ": {"along a": 3.8, "along b": 4.7, "along c": 5.9}, "electron_density_of_states_mass_mₑ": 3.7, "effective_density_of_conduction_states_at_300_K_per_cm3": 1.8e+20, "distance_to_the_next_conduction_band_of_its_spin_eV": 0.11, "hole_mass_mₑ": 2.3, "hole_masses_by_direction_mₑ": {"along c": 2.0, "along b": 2.4, "along a": 2.6}, "hole_density_of_states_mass_mₑ": 2.2, "effective_density_of_valence_states_at_300_K_per_cm3": 8.5e+19, "distance_to_the_next_valence_band_of_its_spin_eV": 0.1}, "structure": {"cell": {"a": 6.752, "b": 6.988, "c": 6.479}, "sites": [["Tm", "4k", 0, 0, 0.2514], ["Mo", "2b", 0.5, 0, 0], ["Sb", "2c", 0.5, 0, 0.5], ["O", "4g", 0.2219, 0, 0], ["O", "4h", 0.2116, 0, 0.5], ["O", "8n", 0, 0.3198, 0.2515]], "relaxed_in": "r²SCAN+U (U = 2.7 eV on Mo)", "starting_structure": "a calculated one from the Alexandria database"}, "ground_state": {"method": "r²SCAN+U", "program": "our DFT code", "energy_above_hull_meV_per_atom": 72, "magnetic_order_without_4f_moments": "antiferromagnetic"}, "notes_on_the_results": {"notes": ["The magnetic cell is twice as large as the crystal's primitive cell. That folds the bands, so the next band can be the same one, brought from another wavevector."], "on_the_method": {"known_error": "We have no test on magnets or on bands as narrow as its electrons', whose masses depend strongly on the functional and the U, and whose real carriers often hop as small polarons."}}, "run_times": {"this_property": ["Our DFT code, r²SCAN+U single point with band energies, 5 runs (24 atoms, 128 k-points, spin-polarised): from 56 s (bands at 287 k-points) to 61 s (bands at 63 k-points) on 16 vCPUs, summing to 4.8 min.", "BoltzTraP2, band interpolation and Boltzmann transport (24 atoms, 14 bands, 372 irreducible k-points): 7 s on 4 vCPUs (AMD EPYC).", "Together these used 78 vCPU-minutes."]}}